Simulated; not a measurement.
{"formula": "BiMg2IrO8", "space_group": "Cmmm", "property": "Mössbauer parameters", "of": {"nucleus": "193Ir"}, "method": {"name": "r²SCAN", "program": "dft", "known_error": "These runs use's own PAW data, which differ from the ground state's."}, "notes": ["Spin–orbit coupling is left out, which can move the gradients at and beside Bi and Ir. In our tests it moved some heavy elements' by next to nothing, and Bi's in Bi₂Se₃ by over half."], "caution": "The crystal's structure or ground state is in some doubt; see the notes after the results.", "values": {"sites": {"Ir": {"isomer_shift_mm_per_s": 1.66, "quadrupole_splitting_mm_per_s": 2.97, "Vzz_1e21_V_per_m2": 19.1, "asymmetry": 0.17, "Vzz_axis": "along a (towards a neighbouring O)"}}}, "structure": {"cell": {"a": 6.496, "b": 6.665, "c": 6.417}, "sites": [["Bi", "2a", 0, 0, 0], ["Mg", "4l", 0, 0.5, 0.2494], ["Ir", "2d", 0, 0, 0.5], ["O", "4g", 0.3101, 0, 0], ["O", "4h", 0.2791, 0, 0.5], ["O", "8n", 0, 0.1932, 0.2766]], "relaxed_in": "r²SCAN", "starting_structure": "a calculated one from the Alexandria database"}, "ground_state": {"method": "r²SCAN", "program": "dft", "energy_above_hull_meV_per_atom": 62, "magnetic_order": "none"}, "notes_on_the_results": {"notes": ["The parameters are for atoms at rest. Velocities are for the γ ray of 73 keV. The splitting has the sign of eQVzz, for the ground level's tabulated quadrupole moment Q of +751 mb (Stone, IAEA, INDC(NDS)-0833, 2021).", "By Löwdin's projections in the DFT code, Ir's d orbitals hold 6.47 electrons, and dxy + dx²−y² − (dxz + dyz)/2 − dz² is +0.62, with z along the axis of Vzz. These counts move charge from anions to cations, so they compare only between sites with like neighbours, and to about 0.03 electron. A positive imbalance makes Vzz more positive, but uneven p orbitals, which aren't counted, often outweigh it.", "The isomer shift is against Ir metal, from the density at the nucleus by a straight line that is fitted to the measured shifts of 7 sites. So few sites make the known error itself unsure, and five of them are complex ions, which we calculated in salts of our own choice.", "The remaining notes are on the crystal's structure and ground state.", "The ground state's bands, in r²SCAN, touch or overlap only slightly, and that functional can close a real gap."]}, "run_times": {"this_property": ["r²SCAN single point with electric field gradients (12 atoms, 1,372 k-points): 86 s on 4 vCPUs (Intel Xeon).", "r²SCAN single point with electric field gradients on a coarser k-mesh as a check (12 atoms, 640 k-points): 60 s on 4 vCPUs (Intel Xeon).", "r²SCAN single point (12 atoms, 640 k-points): 19 s on 4 vCPUs (AMD EPYC).", "Together these used 11 vCPU-minutes."]}}